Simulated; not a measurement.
{"formula": "SrTmIO6", "space_group": "P-31c", "property": "relaxed structure and formation energy", "method": {"name": "r²SCAN", "program": "our DFT code", "known_error": "On compounds of trivalent lanthanides with 4f in the core in our tests, it missed measured volumes by 1.5% and five formation enthalpies by 0.1 eV per atom on average. Its competing phases and elements may have used any of our builds. Put on one zero, their energies agreed within 0.13 meV per atom in nine of ten, but about one magnetic run in fifty ended in another state."}, "notes": ["A learned potential took the relaxation's first steps, and DFT finished it. No distortion of lower symmetry was looked for, except any that an order of spins or orbitals brings, so the crystal may be unstable against one.", "The values with spin–orbit coupling rest on a further run, with no atom moved. All the others leave it out. In our tests on six compounds, our DFT code and VASP differed by 0.01 eV per atom on average in the coupling's effect on the formation energy.", "The hull is built from a list of measured and predicted phases of these elements, in the same method. Most of those were relaxed by a learned potential and then loosely by DFT, which in a few left the potential's cell as it was.", "Our list of phases has no other structure of this formula, so none was compared.", "Tm is calculated as trivalent, with its 4f electrons held in the core, so their moment and levels are left out. Its PAW file is pslibrary's, regenerated with an added f projector that was set by agreement with VASP.", "Holding 4f in the core leaves false steps in formation energy from one lanthanide to the next. In our tests against measurement, and relative to La₂O₃, the sesquioxides in plain r²SCAN are bound too weakly by 0.4 eV for each Pr, 0.25 for Nd and 0.1 for Sm, and too strongly by up to 0.1 for Tb to Er and 0.2 for Tm. Gd's and Lu's, with 4f in the valence, are 0.15 and 0.2 too weak on that scale. The steps are smaller in alloys. The energy above the hull mostly cancels these steps. A frozen 4f shell overstates the lanthanides' contraction. In our r²SCAN tests against measured cells, insulators' volumes were typically 2% too large with Pr or Nd and 1 to 2% too small with Dy to Tm, against 0.5% too large with Y, La or Lu. Tm's empty 4f level may really lie below the conduction band, and narrow the gap.", "The gap in r²SCAN is usually too narrow, unless a real 4f level lies inside it.", "Its values with spin–orbit coupling are our DFT code's without it, plus the changes that VASP finds in r²SCAN, since our DFT code can't add it with our PAW files that hold 4f electrons in the core."], "structure": {"cell": {"a": 5.535, "c": 10.231}, "sites": [["Sr", "2b", 0, 0, 0], ["Tm", "2c", "1/3", "2/3", 0.25], ["I", "2d", "2/3", "1/3", 0.25], ["O", "12i", 0.0451, 0.3951, 0.6455]], "relaxed_in": "r²SCAN", "before_relaxation": {"source": "a calculated one from the Alexandria database", "space_group": "P-31c", "cell": {"a": 5.587, "c": 10.379}, "sites": [["Sr", "2b", 0, 0, 0], ["Tm", "2c", "1/3", "2/3", 0.25], ["I", "2d", "2/3", "1/3", 0.25], ["O", "12i", 0.0438, 0.3945, 0.6455]]}}, "values": {"formation_energy_eV_per_atom": -2.121, "energy_above_hull_meV_per_atom": 0, "band_gap_eV": 3.36, "gap_is_direct": false, "least_direct_gap_eV": 3.49, "density_g_per_cm3": 5.87, "volume_Å3_per_atom": 15.08, "magnetic_order_without_4f_moments": "none", "formation_energy_with_spin_orbit_eV_per_atom": -2.11, "band_gap_with_spin_orbit_eV": 3.36, "least_direct_gap_with_spin_orbit_eV": 3.48, "dimensions_of_bonding": 3, "is_polar": false, "nearest_neighbours_Å": {"I–O": 1.88, "Tm–O": 2.22, "Sr–O": 2.55}, "neighbours": {"Sr": "6 O at 2.55 Å [SrO₆ octahedron]", "Tm": "6 O at 2.22 Å [TmO₆ octahedron, angles 70 to 99°]", "I": "6 O at 1.88 Å [IO₆ octahedron, angles 86 to 93°]", "O": "1 I at 1.88 Å, 1 Tm at 2.22 Å and 1 Sr at 2.55 Å"}, "lowest_mixture_of_other_formulas": [{"formula": "Tm6IO12", "space_group": "R-3", "share_of_atoms": 0.352, "formation_energy_eV_per_atom": -3.269, "structure_is_from": "Alexandria"}, {"formula": "Sr5I2O12", "space_group": "Pnma", "share_of_atoms": 0.308, "formation_energy_eV_per_atom": -2.079, "structure_is_by_analogy": true}, {"formula": "Sr(IO3)2", "space_group": "P-1", "share_of_atoms": 0.271, "formation_energy_eV_per_atom": -1.135}, {"formula": "O2", "space_group": "C2/m", "share_of_atoms": 0.069, "formation_energy_eV_per_atom": -0.028, "structure_is_from": "the Materials Project"}], "energy_above_that_mixture_meV_per_atom": -21}, "notes_on_the_results": {"notes": ["Through its 6 O, Sr shares corners with 6 Tm and 6 I. Through its 6 O, Tm shares edges with 3 I, and corners with 6 Sr. Through its 6 O, I shares edges with 3 Tm, and corners with 6 Sr.", "The formation energy is relative to fcc Sr (ferromagnetic in r²SCAN, unlike the real metal; the moments lower that metal by about 8 meV per Sr atom), hcp Tm (taken without spin, though weak 5d moments would lower that metal by about 25 meV per atom in r²SCAN with 4f frozen), solid I₂ and O₂ molecules.", "The relaxed crystal is itself among the listed phases, one from Alexandria.", "No moments survive from a start with parallel spins.", "The band gap is indirect, from M to Γ. The least direct gap lies at Γ.", "In VASP's r²SCAN, the gap with spin–orbit coupling is 3.33 eV, against 3.34 eV without it."]}, "run_times": {"relaxation_and_ground_state": ["The learned potential PET-OMat, first guess at the structure, which DFT may not use (18 atoms): 12 s on 4 vCPUs (AMD EPYC).", "Our DFT code, r²SCAN single point, 2 runs (18 atoms): 17 s (48 k-points, spin-polarised) and 31 s (196 k-points) on 4 vCPUs (Intel Xeon).", "Our DFT code, r²SCAN relaxation (18 atoms, 48 k-points, 5 steps): 12 s on 4 vCPUs (Intel Xeon).", "Our DFT code, r²SCAN single point with band energies, 2 runs (18 atoms, 48 k-points): 12 s (bands at 9 k-points) and 28 s (bands at 36 k-points) on 4 vCPUs (Intel Xeon)."]}}